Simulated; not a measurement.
{"formula": "Y2ZrIr4Ga3", "space_group": "P-4m2", "property": "optical response and colour of a metal", "method": {"name": "r²SCAN", "program": "dft", "known_error": "In our tests on 21 metals, its reflectance near 633 nm missed the measured one by 4 percentage points in the median, but by 19 to 28 in copper, TiN and AuAl₂, and in an earlier test by 38 in VN."}, "notes": ["The spectrum is that of independent particles, without local fields or spin–orbit coupling. The free electrons' damping isn't calculated, but taken as 0.1 eV. The transitions between bands are smeared by 0.1 eV, and their lifetimes, which would smooth peaks and dips, are left out.", "A reflectance is a flat surface's at normal incidence, and the colour is that of its mirror reflection in daylight. They and ε are means over polarisations. The film is free-standing and has that mean ε, and the sunlight is AM1.5G. The sphere is far smaller than the wavelength, and a value for a range is a mean over photon energy. The dip is the lowest clear local minimum from 390 to 750 nm, and its place is only rough.", "The lowest plasmon is taken as the first energy at which ε₁ rises through zero with an ε₂ under 2, or under 5 if that zero is sharp. The strongest peak of energy loss can lie far higher. Over 8 eV ε₁ often grazes zero, so the plasmon can be many eV wide, and another zero could have counted. Its energy hasn't been tested against measurement."], "values": {"unscreened_plasma_energy_of_free_electrons_eV": 3.12, "least_unscreened_plasma_energy_over_polarisations_eV": 2.03, "polarisation_of_plasmon_and_onset": "across c", "lowest_plasmon_eV": 14.67, "interband_onset_eV": null, "reflectance_percent": {"450 nm": 51, "550 nm": 46, "633 nm": 47, "650 nm": 47}, "permittivity_at_633_nm": {"ε1": 4.3, "ε2": 16}, "dip_in_reflectance": {"wavelength_nm": 550, "reflectance_percent": 46}, "interband_ε2": {"0.5 eV": 59, "0.75 eV": 33, "1 eV": 26, "1.25 eV": 23, "1.5 eV": 24, "2 eV": 16, "3 eV": 15, "5 eV": 8.6}, "colour_CIELAB": {"L*": 74, "a*": 2, "b*": -4, "C*": 5}, "sunlight_absorbed_by_an_opaque_piece_percent": 48, "daylight_through_a_10_nm_film_percent": 26, "width_of_hyperbolic_range_eV": 0.0, "absorption_of_a_small_sphere_in_water_um2_per_um3": {"400 to 700 nm": 13, "700 to 1350 nm": 5.4}, "mean_interband_ε2_from_800_to_2500_nm": 30}, "structure": {"cell": {"a": 4.154, "c": 10.898}, "sites": [["Y", "2g", 0, 0.5, 0.2806], ["Zr", "1a", 0, 0, 0], ["Ir", "1c", 0.5, 0.5, 0.5], ["Ir", "1d", 0, 0, 0.5], ["Ir", "2g", 0, 0.5, 0.8509], ["Ga", "1b", 0.5, 0.5, 0], ["Ga", "2g", 0, 0.5, 0.6232]], "relaxed_in": "r²SCAN", "starting_structure": "a calculated one from the Alexandria database"}, "ground_state": {"method": "r²SCAN", "program": "dft", "energy_above_hull_meV_per_atom": 65, "magnetic_order": "none"}, "notes_on_the_results": {"notes": ["The free electrons' plasma energy is 3.12 eV (3.5 across c and 2.0 along c). The plasmon is given for light polarised across c, where the crystal conducts best. That polarisation's ε₁ first rises through zero at 0.92 eV, but with an ε₂ of 19 that is too damped to count as a plasmon. The lowest zero that is sharp, or has little loss, is the plasmon at 14.67 eV.", "For light polarised across c, the ε₂ of the transitions between bands is already over 1 at 0.3 eV, the lowest energy that is looked at, so no onset is given. A clear window, in which it stays under 1 just above the plasmon, is looked for only where the plasmon lies under 5 eV.", "At 633 nm, depending on the polarisation, it reflects 46% across c and 48% along c, a contrast of 2 points.", "The absorption of a small sphere of it in water has no strong, clear peak between 0.5 and 5 eV, but rises to 56 μm² per μm³ by 5 eV. The sphere's plasmon needs ε₁ near −3.5 and a small ε₂.", "From 2.62 eV to 3.86 eV, ε₁ is negative for one polarisation and positive for another, and that is the widest of several such stretches. But to count as hyperbolic it has to be larger in size than ε₂ in both, and no such range is 0.05 eV wide. Within that stretch it comes nearest at 3.48 eV, where ε is 2.8 + 13i across c and −3.6 + 11i along c."]}, "run_times": {"this_property": ["r²SCAN single point with independent-particle optics (10 atoms, 324 k-points, 162-point k-mesh for the optics, 164 bands, k·p interpolation between the k-points): 2.5 min on 4 vCPUs (Intel Xeon)."]}}